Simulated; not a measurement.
{"formula": "Am6ReO12", "space_group": "R-3", "property": "plasma frequency and Fermi velocity", "method": {"name": "r²SCAN", "program": "The DFT code and BoltzTraP2 26.3.1", "known_error": "In our tests on 28 metals, its plasma frequencies missed the measured ones by 13% in the median and were mostly too high, most of all in the magnets Fe and FeSn, at 1.7 and 2.6 times the measured."}, "notes": ["BoltzTraP2 interpolated the bands from 376 irreducible k-points. The sums over the Fermi surface are at 300 K, without spin–orbit coupling. The plasma frequency is Drude's, unscreened. All electrons are taken to have one mean free path λ, which isn't calculated. Correlations that make electrons heavier are left out.", "In reality an actinide's 5f bands are much changed by spin–orbit coupling and by correlation, which are left out, so these figures are only a rough guide wherever those bands reach the Fermi level.", "These are the figures of the magnetic order that is given, and can change much with that order.", "The remaining notes are on the crystal's structure and ground state.", "Nearly all the compounds of Am from which the hull is built are copies of like elements' compounds, so a missing competing phase is likelier than usual.", "A partly filled 5f shell has several states in r²SCAN, and a calculation can end in one that is up to 0.1 eV per atom above the lowest, with another gap and another ranking of the magnetic orders. In our tests against measurement, r²SCAN bound trivalent americium too weakly, by about 0.8 eV for each Am atom, and tetravalent by 0.4. So it can make americium divalent where it really isn't.", "The ground state's moments on americium are the spins alone, without the orbital moments that spin–orbit coupling brings. In trivalent americium, the usual kind, the orbital moment cancels the spin, so americium may really have no moment.", "r²SCAN puts the filled 5f levels of americium too high and the empty ones too low, which can close a gap, and then makes its magnetic order unreliable.", "Without a U, r²SCAN can turn an insulating oxide or halide with moments into a metal.", "r²SCAN can give a metal moments that are too large, or that the real one lacks, and can choose the wrong order."], "caution": "The crystal's structure or ground state is in some doubt; see the notes after the results.", "structure": {"cell": {"a": 9.988, "c": 9.592}, "sites": [["Am", "18f", 0.0482, 0.2561, 0.6538], ["Re", "3a", 0, 0, 0], ["O", "18f", 0.0345, 0.226, 0.402], ["O", "18f", 0.0419, 0.1861, 0.8942]], "relaxed_in": "r²SCAN", "starting_structure": "a guess, made by putting other elements into another crystal's structure, with its cell estimated from like compounds, by learned potentials and a fit to DFT's volumes"}, "values": {"plasma_frequency_eV": 0.6, "rms_fermi_velocity_1e5_m_per_s": 0.73, "resistivity_times_mean_free_path_1e-16_ohm_m2": 113, "lowest_plasma_frequency_eV": 0.53, "highest_plasma_frequency_eV": 0.72, "resistivity_times_mean_free_path_along_best_axis_1e-16_ohm_m2": 87.1, "resistivity_times_mean_free_path_along_worst_axis_1e-16_ohm_m2": 133, "spin_polarisation_of_current_percent": 100}, "ground_state": {"method": "r²SCAN", "program": "dft", "energy_above_hull_meV_per_atom": 23, "magnetic_order": "ferromagnetic"}, "notes_on_the_results": {"notes": ["The plasma frequency is 0.53 eV in the ab plane and 0.72 along c, with a root mean square of 0.60.", "The resistivity times λ is 133 × 10⁻¹⁶ Ω m² in the ab plane and 87.1 along c, with a harmonic mean of 113.", "The mean plasma frequency is 0.60 eV for the majority spin and 0.00 eV for the minority spin, which add in squares. In these sums the two spins have 0.37 and 0.00 states per eV and atom. With one relaxation time, the current's spin polarisation is 100%, in favour of the majority spin.", "The remaining notes are on the crystal's structure and ground state.", "The Re ions lie on a symmetry axis and, by a rough count from the net moment, may have their d level partly filled, and no run started from a Jahn–Teller distortion that alternates from ion to ion. So r²SCAN could have missed a gap that needs such a distortion, or an order of the orbitals or charges.", "The ground state leaves out spin–orbit coupling, which is strong on Re, and can change or remove the moments, and with them the order and any gap.", "A further run with spin–orbit coupling ended with markedly other moments than the ground state's, which may or may not be the coupling's doing."]}, "run_times": {"this_property": ["r²SCAN single point with band energies, 6 runs (19 atoms, 432 k-points, spin-polarised): from 82 s to 6.9 min (both of those: bands at 320 k-points) on 16 vCPUs, summing to 21 min.", "BoltzTraP2, band interpolation and Boltzmann transport, 3 runs (19 atoms, 11 bands): from 4 s (376 irreducible k-points) to 5 s (156 irreducible k-points) on 4 vCPUs (AMD EPYC), summing to 14 s.", "Together these used 5.7 vCPU-hours."]}}